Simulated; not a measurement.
{"formula": "CeAg3Br7", "space_group": "Cm", "property": "orbital make-up of the electronic states", "method": {"name": "r²SCAN+rVV10, with Löwdin's projections of the states", "program": "our DFT code", "known_error": "In our tests on 61 crystals, our DFT code and VASP agreed within 0.05 eV on a centre and 1 point on a share nine times in ten, but another choice of orbitals often changes a share by 10 to 60% of itself, and typically moves a centre by 0.1 eV, or by 0.3 for an early metal's d and 0.7 for a metal's p."}, "notes": ["Our DFT code projects the states on free atoms' orbitals, made orthogonal by Löwdin's method, and our own script averages over energy, so counts and shares are approximate.", "A shell's centre is the mean energy of the middle 80% of its filled states, over all its element's atoms, and its marks are the means around their 10% and 90% points. Its count includes its share of the bonds, so a formally empty shell has one too.", "Energies are from the valence-band top, and states are counted down to −12 eV, or −17 for Ce 5d and Br 4p. A shell may have gaps between its marks, so its centre is a mean and needn't be a level. Weight in a distant band can pull a mark far out, and the centre too.", "The shares of the highest filled and the lowest empty state are means over any states that are degenerate with them. Those within 0.3 eV can differ, since a flatter band nearby can outweigh that state.", "The rest of the states lies in shells that aren't named, such as most elements' outer s, or in no orbital, as between the atoms. Most metals' empty p shells aren't projected on, so their neighbours' counts and shares take in part of that weight.", "The d shell of Ce is wide enough to take in part of the neighbours' states, so its weight in the filled states can be too high.", "These states are calculated without spin–orbit coupling, which would split Br 4p and Ce 4f.", "The remaining notes are on the crystal's structure and ground state.", "r²SCAN leaves the 4f electron of trivalent Ce at the Fermi level, which can make an insulator a metal. A partly filled 4f shell has several states in r²SCAN, and a calculation can end in one that is up to 0.1 eV per atom above the lowest.", "r²SCAN+rVV10 puts Cu's and Ag's filled d levels too high, so such a compound's gap is typically 1 to 2 eV too narrow, and can close."], "caution": "The crystal's structure or ground state is in some doubt; see the notes after the results.", "values": {"filled_shells": {"Ag 4d": {"electrons_per_atom": 9.9, "centre_eV": -2.6, "lower_mark_eV": -3.9, "upper_mark_eV": -1.1}, "Ce 5d": {"electrons_per_atom": 2.0, "centre_eV": null, "lower_mark_eV": null, "upper_mark_eV": -1.6}, "Ce 4f": {"electrons_per_atom": 1.0, "centre_eV": -1.42, "lower_mark_eV": -2.9, "upper_mark_eV": -0.3}, "Br 4p": {"electrons_per_atom": 5.4, "centre_eV": -2.57, "lower_mark_eV": -4.1, "upper_mark_eV": -0.9}}, "shares_within_0.3_eV_of_the_valence_band_top_percent": {"Br 4p": 57, "Ag 4d": 34, "Ce 4f": 6, "Ce 5d": 1, "the rest": 2}, "shares_within_0.3_eV_of_the_conduction_band_bottom_percent": {"Ce 4f": 94, "Br 4p": 5, "Ag 4d": 1, "the rest": 1}, "shares_of_the_highest_filled_state_percent": {"Br 4p": 62, "Ag 4d": 33, "Ce 4f": 4, "Ce 5d": 1, "the rest": 1}, "shares_of_the_lowest_empty_state_percent": {"Ce 4f": 100}}, "structure": {"cell": {"a": 13.035, "b": 7.827, "c": 9.54, "beta": 134.17}, "sites": [["Ag", "2a", 0, 0, 0], ["Ag", "4b", 0.0245, 0.2817, 0.6055], ["Ce", "2a", 0.522, 0, 0.0988], ["Br", "2a", 0.4283, 0, 0.7315], ["Br", "2a", 0.5843, 0, 0.4547], ["Br", "2a", 0.9739, 0, 0.6966], ["Br", "4b", 0.2214, 0.2444, 0.2361], ["Br", "4b", 0.3218, 0.2596, 0.9584]], "relaxed_in": "r²SCAN+rVV10", "starting_structure": "a calculated one from the Alexandria database"}, "ground_state": {"method": "r²SCAN+rVV10", "program": "our DFT code", "energy_above_hull_meV_per_atom": 79, "magnetic_order": "none"}, "notes_on_the_results": {"notes": ["Part of Ce 5d lies far down, among the s bands, which pull its lower mark down to −14.6 eV, and can pull its centre too, which comes out at −4.28 eV, so neither is given as a value.", "The remaining notes are on the crystal's structure and ground state.", "The crystal's relaxation moved far from the starting structure.", "Its Ce comes out tetravalent, with no moment, which is doubtful in a compound without N, O, F or Cl: in our tests Ce was trivalent in all 30 such compounds that had a gap and a measured structure, though most of their formulas ask for that. So the real crystal, if it exists, may have moments on Ce, and then a narrower gap or none, whatever the method's usual error."]}, "run_times": {"this_property": ["Our DFT code, r²SCAN+rVV10 single point with density of states (11 atoms, 5×5×5 k-mesh, 9×9×9 k-mesh for the density of states): 2.2 min on 16 vCPUs (Intel Xeon)."]}}